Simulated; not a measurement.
{"layers_of": "CO", "formula": "CO", "series": "Only the coverage changes.", "face": "β-Mo₂N(001)", "about": "Part of a network of reactions for the thermal atomic layer deposition of Mo2N on itself. The slab was cut from the crystal at rev-vdW-DF2's lattice (a = 4.244, c = 7.987 Å), and is 10.3 Å thick, with its lowest 67% of atoms held and Mo and N outermost. In rev-vdW-DF2 it had the lowest surface energy of 12 endings with the film's own formula, of 8 low-index faces that aren't polar, each in its smallest cell. In rev-vdW-DF2's tests of this slab with Cl, CO and an adatom, a finer k-mesh than the energies' moved an energy of adsorption by up to 0.03 eV (1.3%), a wider cell (where the site was the same) by 0.01 eV (0.4%), and more held layers by 0.01 eV (0.6%), where the percentages are of those energies' mean size. In rev-vdW-DF2 3.5% of the bulk crystal's phonon modes are imaginary, down to 125i cm⁻¹, so it may distort, though this slab didn't. By that functional's static energies this ending would take up more N wherever the film is stable, so a lone fragment here binds to a face that would probably be partly covered. Vibrations are taken on a rigid slab, so by the reduced mass the stretch of a bond to one of its N, other than H's, can be a quarter or more too low. The film is taken to be this form of the crystal, though it may grow in another, or be amorphous.", "method": "Plane-wave PAW DFT in our DFT code. rev-vdW-DF2 made the structures and vibrations, from starts that learned potentials proposed, and r²SCAN+rVV10, optB88-vdW and RPBE are single points on those structures. optB88-vdW is close kin to rev-vdW-DF2, so their agreement shows little. RPBE has no dispersion, so it binds large fragments too weakly, to the slab and to each other. A star marks what is adsorbed. Energies are electronic, with no zero-point energy unless they say so. PET-MAD ran with D3 dispersion. The slab is Mo72N36, with its lowest 72 atoms held, in a cell of 1.08 nm² by 27.5 Å, with a dipole correction. Its k-mesh is 2×2 shifted for structures and 3×3 shifted for energies, which are extrapolated from a Gaussian smearing of 0.2 eV. Each energy had a search for lower electronic states. rev-vdW-DF2's also tested for a magnet, and the other methods have spin only where it found one. Each layer is the lowest that was found with every copy whole and touching the slab, and with no atom of the slab over about 1.8 Å from its site. It has to repeat with the cell, so an order that doesn't fit is missed. Copies may not come within bonding distance, of about 1.25 single bonds, except by metal, Si or B atoms, or as bare P. Nothing here tests a layer against breaking up, or against a compound of the film.", "known_errors": ["Against 9 binding energies of H, O and small molecules on Ru, Rh and Ir, derived from measurements, the mean absolute error was 0.33 eV (29% of the mean size) in rev-vdW-DF2, 0.49 (43%) in r²SCAN+rVV10, 0.33 (29%) in optB88-vdW and 0.29 (25%) in RPBE. In rev-vdW-DF2, all of them were too strong. RPBE's error is mostly that of NH₃ and two alkanes, which it binds too weakly or not at all. In rev-vdW-DF2, 7 differences between them of over 0.2 eV (0.61 on average) were 25% off, and 100% had the right sign. So rev-vdW-DF2 missed our pass mark (0.2 eV and 25%, with differences under 50% off and 85% right in sign). Trends between faces are barely tested. No measured case had a halogen, a precursor or a large ligand, or was on Mo or a compound.", "Against the 7 densest layers seen in vacuum on Ru and Rh, the mean absolute error was 0.10 of a layer (17% of the mean size) in rev-vdW-DF2, 0.14 (23%) in r²SCAN+rVV10, 0.10 (17%) in optB88-vdW and 0.08 (14%) in RPBE. Ours end where one more molecule binds by under 30 kT, partly at assumed temperatures, and Cl's and Br's were 56% and 31% too dense in rev-vdW-DF2, though slow sticking may limit the measured ones. Against 2 measured falls of binding with coverage on Ru, the mean absolute error was 0.18 eV (41% of the mean size) in rev-vdW-DF2, 0.15 (34%) in r²SCAN+rVV10, 0.18 (40%) in optB88-vdW and 0.07 (16%) in RPBE. So rev-vdW-DF2 met our pass mark (20% in the layers, and 0.2 eV and 50% in the falls). No measured case was of a large ligand, or on Mo or a compound.", "For 42 random fragments and faces, a search twice as long from another seed differed by 0.010 eV a copy on average over 216 counts (4% of their mean change with coverage), and 0.24 at worst, where no atom of the slab had moved by over 0.8 Å. Where one had, it was 0.037 eV a copy on average over 69 counts (11% of their mean change with coverage), and 0.23 at worst.", "In 54 random cases with no spin in the narrower cells, VASP's r²SCAN+rVV10 gave the changes in a copy's mean energy with coverage within 0.011 eV of this program's on average (2.4% of their mean size), and 0.05 eV at worst."], "search": "At each count the learned potential PET-MAD began 64 to 96 relaxations, of ordered and random arrangements and of changes to the lowest. Another learned potential also ranked the lowest, with short anneals. DFT relaxed up to 5 of each count, and a lower one may exist.", "reaction": "CO(g) → CO*", "how_to_read": "A further copy's energy is the mean for those added since the row before. Structures have z from the clean slab's highest atom. Only the last listed copy vibrates, with everything else still, and it needn't be a typical one.", "clean_face_in_rev-vdW-DF2": {"sides_Å": [[12.0, 0.0], [-3.0, 9.0]], "repeats_of_its_smallest_cell": 6, "work_function_eV": 4.15, "highest_atoms_Å": "Mo 4.51 4.50 -2.17; Mo 7.51 1.50 -2.17; Mo -1.49 4.50 -2.17; Mo 1.51 1.50 -2.17; Mo 1.51 7.50 -2.16; Mo 7.51 7.50 -2.17; N 6.01 6.00 -2.27; N 9.01 3.00 -2.27; N 0.01 6.00 -2.27; N 3.01 3.00 -2.27; N 6.01 0.00 -2.26; N 0.01 0.00 -2.27; Mo 7.51 4.50 -2.06; Mo 10.51 1.50 -2.06; Mo 1.51 4.50 -2.06; Mo 4.51 1.50 -2.06; Mo 4.51 7.50 -2.06; Mo -1.49 7.50 -2.06; Mo 6.01 3.00 -0.35; Mo 9.01 0.00 -0.34; Mo 0.01 3.00 -0.35; Mo 3.01 0.00 -0.35; Mo 3.01 6.00 -0.34; Mo 9.01 6.00 -0.34; N 4.51 4.50 0.00; N 7.51 1.50 0.00; N -1.49 4.50 0.00; N 1.51 1.50 0.00; N 1.51 7.50 0.00; N 7.51 7.50 0.00; Mo 6.01 6.00 -0.27; Mo 9.01 3.00 -0.27; Mo 0.01 6.00 -0.27; Mo 3.01 3.00 -0.27; Mo 6.01 0.00 -0.27; Mo 0.01 0.00 -0.27"}, "layers": [{"copies": 1, "per_nm²": 0.9, "each_further_copy_eV": {"rev-vdW-DF2": -2.04, "r²SCAN+rVV10": -2.15, "optB88-vdW": -1.93, "RPBE": -1.38, "range": "0.77 eV, 41% of their mean size (0.22 eV without RPBE)", "signs": "agree"}, "in_rev-vdW-DF2": {"copies_by_their_bonds": {"C to 4 Mo; O to 1 Mo": 1}, "bonds_to_the_slab_Å": {"C–Mo": "2.18 to 2.28", "O–Mo": "2.35"}, "mean_bader_charge_e": -1.09, "work_function_eV": 4.5, "largest_move_of_a_slab_atom_Å": 0.19, "the_last_copy's_wavenumbers_cm-1": "153 164 274 416 478 1281", "structure_Å": "C -1.56 7.44 0.74; O -2.10 6.91 1.78"}}, {"copies": 4, "per_nm²": 3.7, "each_further_copy_eV": {"rev-vdW-DF2": -1.89, "r²SCAN+rVV10": -2.07, "optB88-vdW": -1.78, "RPBE": -1.12, "range": "0.95 eV, 55% of their mean size (0.29 eV without RPBE)", "signs": "agree"}, "mean_of_all_copies_eV": {"rev-vdW-DF2": -1.93, "r²SCAN+rVV10": -2.09, "optB88-vdW": -1.82, "RPBE": -1.19}, "in_rev-vdW-DF2": {"copies_by_their_bonds": {"C to 4 Mo; O to 1 Mo": 2, "C to 5 Mo; O to 2 Mo": 2}, "bonds_to_the_slab_Å": {"C–Mo": "2.13 to 2.52", "O–Mo": "2.27 to 2.43"}, "to_the_nearest_other_copy_Å": "3.58", "mean_bader_charge_e": -1.15, "work_function_eV": 5.08, "largest_move_of_a_slab_atom_Å": 0.28, "the_last_copy_is_bonded": "C to 5 Mo; O to 2 Mo", "the_last_copy's_wavenumbers_cm-1": "150 259 303 402 501 1173", "structure_Å": "C 10.56 1.53 0.77; O 10.93 0.84 1.76; C 4.55 1.53 0.77; O 4.93 0.84 1.76; C 1.58 4.47 0.40; O 1.69 3.59 1.38; C 7.58 4.47 0.40; O 7.69 3.59 1.38"}}, {"copies": 6, "per_nm²": 5.6, "each_further_copy_eV": {"rev-vdW-DF2": -1.37, "r²SCAN+rVV10": -1.6, "optB88-vdW": -1.28, "RPBE": -0.43, "range": "1.17 eV, 100% of their mean size (0.32 eV without RPBE)", "signs": "agree"}, "mean_of_all_copies_eV": {"rev-vdW-DF2": -1.74, "r²SCAN+rVV10": -1.93, "optB88-vdW": -1.64, "RPBE": -0.93}, "in_rev-vdW-DF2": {"copies_by_their_bonds": {"C to 5 Mo; O to 2 Mo": 3, "C to 4 Mo; O to 2 Mo": 2, "C to 5 Mo; O to 1 Mo": 1}, "bonds_to_the_slab_Å": {"C–Mo": "2.05 to 2.66", "O–Mo": "2.14 to 2.43"}, "to_the_nearest_other_copy_Å": "3.08 to 3.57", "mean_bader_charge_e": -1.21, "work_function_eV": 5.19, "largest_move_of_a_slab_atom_Å": 0.4, "the_last_copy_is_bonded": "C to 5 Mo; O to 2 Mo", "the_last_copy's_wavenumbers_cm-1": "215 255 353 374 462 1227", "structure_Å": "C 4.54 1.52 0.49; O 5.49 1.40 1.40; C 10.50 1.62 0.49; O 9.54 1.64 1.40; C 7.46 4.30 0.65; O 7.44 5.29 1.50; C 1.38 4.34 0.75; O 2.51 4.32 1.40; C -1.46 7.55 0.09; O -1.88 7.10 1.25; C 4.55 7.63 0.49; O 4.68 6.63 1.32"}}, {"copies": 10, "per_nm²": 9.3, "each_further_copy_eV": {"rev-vdW-DF2": -1.41, "r²SCAN+rVV10": -1.39, "optB88-vdW": -1.57, "RPBE": -1.32, "range": "0.25 eV, 18% of their mean size (0.18 eV without RPBE)", "signs": "agree"}, "mean_of_all_copies_eV": {"rev-vdW-DF2": -1.61, "r²SCAN+rVV10": -1.72, "optB88-vdW": -1.61, "RPBE": -1.09}, "in_rev-vdW-DF2": {"copies_by_their_bonds": {"C to 1 Mo": 10}, "bonds_to_the_slab_Å": {"C–Mo": "2.04 to 2.06"}, "to_the_nearest_other_copy_Å": "3.06 to 3.30", "mean_bader_charge_e": -0.27, "work_function_eV": 5.61, "largest_move_of_a_slab_atom_Å": 0.19, "the_last_copy's_wavenumbers_cm-1": "88 99 348 402 414 1968", "structure_Å": "C 3.05 6.01 1.76; O 3.07 6.02 2.92; C -0.30 8.53 1.71; O -0.39 8.27 2.83; C 0.33 3.50 1.70; O 0.42 3.76 2.83; C 9.05 6.02 1.76; O 9.08 6.02 2.92; C 5.70 8.53 1.71; O 5.62 8.27 2.83; C 6.34 3.50 1.70; O 6.42 3.77 2.83; C 9.29 2.71 1.84; O 9.40 2.56 2.97; C 5.74 0.30 1.84; O 5.64 0.46 2.97; C 3.29 2.71 1.84; O 3.39 2.56 2.97; C -3.27 9.30 1.84; O -3.37 9.46 2.97"}}, {"copies": 12, "per_nm²": 11.1, "each_further_copy_eV": {"rev-vdW-DF2": -1.19, "r²SCAN+rVV10": -1.33, "optB88-vdW": -1.22, "RPBE": -0.38, "range": "0.95 eV, 92% of their mean size (0.14 eV without RPBE)", "signs": "agree"}, "mean_of_all_copies_eV": {"rev-vdW-DF2": -1.54, "r²SCAN+rVV10": -1.65, "optB88-vdW": -1.54, "RPBE": -0.97}, "in_rev-vdW-DF2": {"copies_by_their_bonds": {"C to 1 Mo": 12}, "bonds_to_the_slab_Å": {"C–Mo": "2.04 to 2.06"}, "to_the_nearest_other_copy_Å": "2.95 to 3.00", "mean_bader_charge_e": -0.25, "work_function_eV": 5.65, "largest_move_of_a_slab_atom_Å": 0.18, "the_last_copy's_wavenumbers_cm-1": "125 128 344 394 405 1957", "structure_Å": "C 9.05 6.02 1.74; O 9.06 6.02 2.89; C 5.81 8.93 1.74; O 5.71 8.93 2.88; C 6.04 5.99 1.86; O 6.06 5.99 3.01; C 8.82 9.08 1.85; O 8.70 9.09 2.99; C 2.81 9.08 1.85; O 2.70 9.09 2.99; C 0.04 5.99 1.86; O 0.06 5.99 3.01; C 3.18 2.93 1.85; O 3.27 2.92 3.00; C 3.04 6.02 1.74; O 3.06 6.02 2.89; C -0.19 8.93 1.74; O -0.30 8.94 2.88; C 9.18 2.93 1.85; O 9.27 2.92 3.00; C 6.18 3.05 1.74; O 6.27 3.05 2.89; C 0.18 3.05 1.74; O 0.27 3.05 2.89"}}, {"copies": 13, "per_nm²": 12.0, "each_further_copy_eV": {"rev-vdW-DF2": -0.05, "r²SCAN+rVV10": -0.35, "optB88-vdW": 0.22, "RPBE": 1.35, "range": "1.70 eV, 345% of their mean size (0.57 eV without RPBE)", "signs": "differ"}, "mean_of_all_copies_eV": {"rev-vdW-DF2": -1.42, "r²SCAN+rVV10": -1.55, "optB88-vdW": -1.41, "RPBE": -0.79}, "in_rev-vdW-DF2": {"copies_by_their_bonds": {"C to 1 Mo": 11, "C to 5 Mo; O to 1 Mo": 2}, "bonds_to_the_slab_Å": {"C–Mo": "1.98 to 2.68", "O–Mo": "2.10"}, "to_the_nearest_other_copy_Å": "2.43 to 2.91", "mean_bader_charge_e": -0.36, "work_function_eV": 5.87, "largest_move_of_a_slab_atom_Å": 0.37, "the_last_copy_is_bonded": "C to 5 Mo; O to 1 Mo", "the_last_copy's_wavenumbers_cm-1": "246 292 300 412 524 1305", "structure_Å": "C 1.51 4.55 0.49; O 2.11 3.95 1.46; C -0.17 2.71 1.73; O -0.16 2.65 2.88; C 3.25 6.37 1.71; O 3.34 6.36 2.86; C -3.15 8.91 1.83; O -3.29 8.78 2.96; C 6.17 6.11 1.86; O 6.28 6.21 3.00; C 9.03 2.98 1.83; O 9.04 2.97 2.98; C 0.07 5.92 1.94; O 0.14 5.82 3.09; C 8.84 0.02 1.72; O 8.78 0.05 2.87; C 9.13 5.97 1.73; O 9.19 5.92 2.88; C 2.93 9.09 2.00; O 2.84 9.18 3.15; C 6.25 3.25 1.74; O 6.24 3.31 2.89; C -0.29 8.69 1.70; O -0.36 8.67 2.84; C 4.59 1.52 0.56; O 3.87 2.04 1.49"}}, {"copies": 14, "per_nm²": 13.0, "each_further_copy_eV": {"rev-vdW-DF2": 0.3, "r²SCAN+rVV10": 0.13, "optB88-vdW": 0.4, "RPBE": 1.44, "range": "1.31 eV, 231% of their mean size (0.27 eV without RPBE)", "signs": "agree"}, "mean_of_all_copies_eV": {"rev-vdW-DF2": -1.3, "r²SCAN+rVV10": -1.43, "optB88-vdW": -1.28, "RPBE": -0.63}, "in_rev-vdW-DF2": {"copies_by_their_bonds": {"C to 1 Mo": 11, "C to 5 Mo; O to 2 Mo": 1, "C to 4 Mo; O to 1 Mo": 1, "C to 5 Mo; O to 1 Mo": 1}, "bonds_to_the_slab_Å": {"C–Mo": "1.97 to 2.58", "O–Mo": "2.10 to 2.23"}, "to_the_nearest_other_copy_Å": "2.41 to 2.71", "mean_bader_charge_e": -0.42, "work_function_eV": 5.96, "largest_move_of_a_slab_atom_Å": 0.41, "the_last_copy_is_bonded": "C to 1 Mo", "the_last_copy's_wavenumbers_cm-1": "156 160 306 385 426 2001", "structure_Å": "C 8.74 5.62 1.73; O 8.68 5.63 2.88; C 3.18 6.77 1.75; O 3.11 6.86 2.90; C 3.49 2.49 1.88; O 3.63 2.50 3.02; C 9.09 2.89 2.06; O 9.17 2.81 3.22; C 5.93 0.45 1.79; O 5.93 0.67 2.92; C 1.52 4.51 0.15; O 2.39 4.50 1.16; C 10.49 1.51 0.65; O 11.03 0.82 1.59; C -1.52 7.40 0.47; O -2.11 8.02 1.43; C -0.08 5.91 1.99; O -0.09 5.87 3.14; C 0.26 8.86 1.80; O 0.29 8.70 2.93; C 0.23 3.03 1.86; O 0.43 3.00 2.99; C 5.88 6.03 1.85; O 5.81 6.03 2.99; C 6.29 3.28 1.67; O 6.36 3.38 2.82; C 5.65 8.83 1.74; O 5.58 8.81 2.88"}}, {"copies": 16, "per_nm²": 14.8, "mean_of_all_copies_eV": {"rev-vdW-DF2": -1.09, "r²SCAN+rVV10": -1.23, "optB88-vdW": -1.07, "RPBE": -0.39}, "in_rev-vdW-DF2": {"copies_by_their_bonds": {"C to 1 Mo": 12, "C to 5 Mo; O to 2 Mo": 2, "C to 5 Mo; O to 1 Mo": 1, "C to 4 Mo; O to 1 Mo": 1}, "bonds_to_the_slab_Å": {"C–Mo": "1.97 to 2.53", "O–Mo": "2.04 to 2.23"}, "to_the_nearest_other_copy_Å": "2.38 to 2.68", "mean_bader_charge_e": -0.48, "work_function_eV": 5.98, "largest_move_of_a_slab_atom_Å": 1.34, "the_last_copy_is_bonded": "C to 1 Mo", "the_last_copy's_wavenumbers_cm-1": "160 204 333 415 495 1939", "structure_Å": "C 10.45 1.56 0.41; O 9.78 1.00 1.39; C 9.25 6.27 1.71; O 9.24 6.29 2.86; C 0.02 2.98 1.92; O 0.06 2.92 3.07; C 6.11 7.52 2.42; O 6.44 7.88 3.47; C 3.13 2.41 2.03; O 3.08 2.21 3.16; C 0.01 5.83 2.00; O 0.06 5.69 3.14; C 8.91 3.35 1.89; O 8.88 3.43 3.03; C 7.11 0.19 1.82; O 7.35 0.55 2.89; C 7.44 4.66 0.09; O 6.88 5.14 1.18; C 4.55 1.37 0.17; O 4.65 0.44 1.13; C 1.44 4.49 0.17; O 2.36 4.49 1.16; C 2.66 7.03 1.73; O 2.34 7.34 2.80; C 4.61 5.67 2.38; O 4.26 5.21 3.38; C 5.91 2.94 1.73; O 5.91 2.89 2.87; C 11.99 0.02 1.85; O 11.93 0.10 2.99; C -0.50 8.44 1.80; O -0.50 8.38 2.95"}}, {"copies": 17, "per_nm²": 15.7, "mean_of_all_copies_eV": {"rev-vdW-DF2": -0.97, "r²SCAN+rVV10": -1.11, "optB88-vdW": -0.94, "RPBE": -0.23}, "in_rev-vdW-DF2": {"copies_by_their_bonds": {"C to 1 Mo": 8, "C to 2 Mo": 5, "C to 5 Mo; O to 2 Mo": 4}, "bonds_to_the_slab_Å": {"C–Mo": "1.98 to 2.66", "O–Mo": "2.11 to 2.19"}, "to_the_nearest_other_copy_Å": "2.11 to 2.61", "mean_bader_charge_e": -0.51, "work_function_eV": 6.42, "largest_move_of_a_slab_atom_Å": 0.57, "the_last_copy_is_bonded": "C to 2 Mo", "the_last_copy's_wavenumbers_cm-1": "208 308 385 476 510 1840", "structure_Å": "C 9.75 6.35 1.81; O 9.71 6.42 2.97; C 1.68 0.32 1.69; O 1.74 0.58 2.83; C 0.15 5.36 2.13; O 0.35 5.09 3.23; C 11.50 -0.21 2.00; O 11.23 -0.19 3.12; C 4.55 1.41 0.28; O 4.59 0.52 1.29; C 3.06 7.17 1.55; O 2.92 7.14 2.71; C 1.47 4.58 0.07; O 2.39 4.61 1.08; C 7.45 4.57 0.24; O 7.40 5.51 1.21; C 8.99 3.52 2.09; O 9.01 3.66 3.23; C 5.92 7.73 1.53; O 6.03 7.63 2.69; C 10.52 1.41 0.10; O 9.61 1.38 1.10; C -0.04 2.71 1.79; O -0.18 2.52 2.92; C 3.23 2.66 2.12; O 3.33 2.67 3.26; C 7.03 0.40 1.87; O 7.36 0.65 2.94; C 4.96 5.49 1.81; O 4.64 5.20 2.87; C 6.12 2.99 1.83; O 6.17 3.03 2.98; C 0.14 7.45 1.79; O 0.40 7.74 2.90"}}, {"copies": 18, "per_nm²": 16.7, "mean_of_all_copies_eV": {"rev-vdW-DF2": -0.79, "r²SCAN+rVV10": -0.91, "optB88-vdW": -0.77, "RPBE": -0.07}, "in_rev-vdW-DF2": {"copies_by_their_bonds": {"C to 1 Mo": 11, "C to 5 Mo; O to 2 Mo": 5, "C to 4 Mo; O to 1 Mo": 1, "C to 2 Mo": 1}, "bonds_to_the_slab_Å": {"C–Mo": "1.95 to 2.59", "O–Mo": "1.97 to 2.36"}, "to_the_nearest_other_copy_Å": "2.20 to 2.60", "mean_bader_charge_e": -0.59, "work_function_eV": 5.92, "largest_move_of_a_slab_atom_Å": 1.49, "the_last_copy_is_bonded": "C to 1 Mo", "the_last_copy's_wavenumbers_cm-1": "172 256 318 409 485 1978", "structure_Å": "C -1.45 7.42 0.15; O -1.33 6.45 1.08; C 10.59 1.39 0.13; O 11.55 1.44 1.11; C 4.90 7.44 1.25; O 5.68 7.13 2.29; C 5.79 4.94 3.03; O 5.77 4.72 4.16; C 0.73 6.88 1.95; O 0.58 7.14 3.05; C 9.12 2.93 1.93; O 9.15 2.98 3.08; C -0.56 4.11 1.93; O -0.59 4.45 3.02; C 7.46 4.20 0.12; O 6.75 3.64 1.24; C 3.83 2.89 1.84; O 4.10 2.64 2.92; C 3.14 8.14 2.93; O 3.15 7.90 4.07; C 4.51 1.31 0.09; O 4.36 0.44 1.10; C 1.71 4.60 0.33; O 1.55 3.65 1.27; C 6.74 1.21 2.50; O 6.75 1.85 3.47; C 3.15 5.50 2.26; O 2.87 5.22 3.35; C 8.33 5.57 2.27; O 8.58 5.52 3.41; C 2.00 0.66 1.83; O 1.86 0.93 2.94; C 8.78 8.11 1.95; O 8.89 8.09 3.10; C 9.29 0.28 1.98; O 9.53 0.46 3.09"}}], "denser_layers": "The search stopped once further copies bound over 3.5 eV more weakly than a lone one on PET-MAD. Beyond 16 in the cell further copies are unbound against CO(g) in every method, so those rows are forced packings. A real layer may saturate well before that, or take up more by rebuilding the face further.", "lower_structures": ["In rev-vdW-DF2, with 16 in the cell, a start in which one of the slab's atoms left its site ended 0.43 eV a cell lower, so that layer is at best metastable."], "whether_the_methods_agree_on_further_copies": {"margin_eV": 0.05, "on_each_member's_sign": {"agree": 6, "disagree": 1}, "on_each_pair's_order": {"agree": 18, "disagree": 2, "too_close_to_tell": 1}}, "doubts": ["Some of these results are doubtful; see the notes after them."], "notes_on_the_results": {"doubts": ["With 16, 18 in the cell, atoms of the slab move by up to 1.5 Å, which the listed structures don't show. So those energies include a lifting of atoms or a rebuilding of the face, which wasn't searched for itself. They can lie several eV a cell above the lowest, so no further copy's energy is listed between such a row and the next."]}, "run_times": ["a search for a fragment's layers with the learned potential PET-MAD (144 atoms): 7,278 s on 16 vCPUs (AMD EPYC).", "anneals by molecular dynamics, and relaxations with a learned potential, and not DFT, 10 runs (110 to 144 atoms): 97 to 159 s each on one shared H100.", "relaxations with a learned potential, and not DFT, 10 runs (110 to 144 atoms): 1 to 3 s each on one shared H100.", "rev-vdW-DF2 relaxation of a slab in our DFT code, 43 runs (108 to 144 atoms): 56 to 849 s each on 16 vCPUs (AMD EPYC, Intel Xeon).", "rev-vdW-DF2 single point on a slab in our DFT code, with a search for lower electronic states, 12 runs (108 to 144 atoms): 31 to 1,487 s each on 16 vCPUs (AMD EPYC, Intel Xeon).", "r²SCAN+rVV10 single point on a slab in our DFT code, with a search for lower electronic states, 11 runs (108 to 144 atoms): 193 to 1,013 s each on 16 vCPUs (AMD EPYC, Intel Xeon).", "optB88-vdW single point on a slab in our DFT code, with a search for lower electronic states, 11 runs (108 to 144 atoms): 83 to 201 s each on 16 vCPUs (AMD EPYC, Intel Xeon).", "RPBE single point on a slab in our DFT code, with a search for lower electronic states, 11 runs (108 to 144 atoms): 56 to 162 s each on 16 vCPUs (AMD EPYC, Intel Xeon).", "rev-vdW-DF2 force constants of an adsorbate by finite differences in our DFT code, 10 runs (110 to 144 atoms): 227 to 849 s each on 16 vCPUs (AMD EPYC, Intel Xeon)."]}